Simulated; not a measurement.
{"formula": "Mg2VWO6", "space_group": "P2_1/c", "property": "refractive index and optical absorption", "method": {"name": "r²SCAN+U by independent particles, moved to HSE06's gap, without excitons, local fields, phonons or spin–orbit coupling", "program": "dft", "known_error": "We have no test on magnets, and in our tests on 54 other crystals with direct gaps over 1.2 eV, it missed the refractive index measured below the gap by 3% on average."}, "notes": ["In a magnet one shift for all transitions is crude, and those within an ion's own shell, which colour many such crystals, are missing. If p, d or f levels of W form a band edge, spin–orbit coupling mixes them, which can brighten a weak or forbidden transition, though not one that parity forbids, and can shrink the spread between polarisations.", "Spin–orbit coupling, which is left out, may change the gap and this spectrum.", "The onsets share the error of HSE06's gap. In our tests on 44 magnetic insulators of 3d metals, HSE06 missed the measured gap, mostly an edge of absorption, by 0.7 eV on average, and was usually too wide.", "Coordinates of k are in the reciprocal axes of the conventional cell.", "The remaining notes are on the crystal's structure and ground state.", "The gap in r²SCAN+U may be too narrow, but a U on Mo or W can also open a gap in a crystal that is really a metal.", "The magnetic orders were compared without spin–orbit coupling, which is strong on W, and can change which is lowest.", "r²SCAN+U can choose the wrong magnetic order, or give one to a crystal that really has none."], "caution": "Some of these results are doubtful; see the notes after them.", "structure": {"cell": {"a": 5.155, "b": 5.27, "c": 9.129, "beta": 124.25}, "sites": [["Mg", "4e", 0.2483, 0.0469, 0.7471], ["V", "2a", 0, 0, 0], ["W", "2d", 0.5, 0, 0.5], ["O", "4e", 0.1083, 0.1841, 0.4338], ["O", "4e", 0.2689, 0.6914, 0.4332], ["O", "4e", 0.3754, 0.0725, 0.2508]], "relaxed_in": "r²SCAN+U (U = 1 eV on V and 3 eV on W)", "starting_structure": "a calculated one from the Alexandria database"}, "values": {"refractive_index_at_long_wavelengths": 2.42, "electronic_permittivity": 5.86, "refractive_index_at_589_nm": 2.17, "refractive_index_at_589_nm_by_polarisation": {"along b": 2.06, "at 24° from a": 2.05, "at 58° from c": 2.4}, "birefringence_at_long_wavelengths": 0.368, "birefringence_at_589_nm": 0.359, "abbe_number": null, "onset_of_direct_absorption_at_1_per_μm_eV": 1.53, "onset_above_band_gap_eV": 0.3, "onset_of_direct_absorption_at_10_per_μm_eV": 1.56, "direct_absorption_at_589_nm_per_μm": 5.2, "efficiency_of_an_ideal_solar_cell_0.5_μm_thick_by_direct_absorption_percent": 23.8}, "ground_state": {"method": "r²SCAN+U", "program": "dft", "energy_above_hull_meV_per_atom": 94, "magnetic_order": "antiferromagnetic"}, "notes_on_the_results": {"notes": ["Every transition is moved up by 0.25 eV, which makes the least direct gap 1.53 eV, as in HSE06. The band gap in HSE06 is 1.23 eV, and without phonons nothing is absorbed between the two.", "The transition across r²SCAN+U's least direct gap, at a point near k = (0.23, 0.26, −0.24), is weak: its Kane energy 2|p|²/m is 0.25 eV, as a mean over polarisations. No transition at that point up to 3.0 eV higher has a mean Kane energy of 1 eV. But absorption is strong just above that gap, so the transition across the least direct gap doesn't describe the edge.", "Some polarisation reaches 1 per μm at 1.53 eV, and at 2.06 eV all of them do, a spread of 0.53 eV. The first polarisation lies along b and the last nearly perpendicular to the ab plane, 90° apart.", "Up to 9 eV, the mean ε₂, smoothed by 0.1 eV, has peaks of 5.0 at 1.7 eV, 3.2 at 2.5 eV, 5.0 at 5.5 eV and 4.5 at 7.2 eV.", "Light of 589 nm lies above the direct gap, so the index there is the real part of a complex one, which we haven't tested and which can change fast with the wavelength. The mean index rises by 0.1056 from 656 to 486 nm, for an Abbe number of 11.2, which doesn't count, since the crystal absorbs at or near those wavelengths.", "Sunlight (AM1.5G) offers 38.6 mA/cm² above the band gap of 1.23 eV, of which a film 500 nm thick on a mirror, with no reflection at its front, absorbs 28.0 by direct transitions. With only the radiative loss of a perfect absorber with that gap, a film's efficiency would be 23.8%. With so indirect a gap a real film also absorbs with a phonon's help, as silicon does, and could be far more efficient.", "HSE06 can hold up moments and open a false gap in a compound of a 4d or 5d metal that is really a metal, as many ruthenates and molybdates are.", "The remaining notes are on the crystal's structure and ground state.", "Another structure of this formula, one from the Materials Project in space group R3, lies 17 meV per atom below the crystal.", "The lowest calculated mixture of competing phases rests on the fitted energy of W, with which that metal's compounds are usually off by 0.1 eV for each of its atoms, and seldom by over 0.3. Alloys and other metal-rich compounds of W are left out in r²SCAN+U, and one of them might lower the mixture."]}, "run_times": {"this_property": ["HSE06 single point with band energies, 2 runs (20 atoms, 36 k-points, spin-polarised): 69 s (bands at 12 k-points) and 75 s (bands at 13 k-points) on 16 vCPUs (AMD EPYC).", "PBEsol+U single point, 2 runs (20 atoms, 18 k-points, spin-polarised): 9 to 10 s each on 4 vCPUs (AMD EPYC).", "PBEsol+U search for the lowest filling of the orbitals (20 atoms, 18 k-points, spin-polarised, light settings): 60 s on 4 vCPUs (AMD EPYC).", "r²SCAN+U single point with independent-particle optics (20 atoms, 200 k-points, 100-point k-mesh for the optics, 153 bands, k·p interpolation between the k-points, spin-polarised): 73 s on 16 vCPUs (AMD EPYC).", "r²SCAN+U single point with independent-particle optics (20 atoms, 200 k-points, 1 k-point for the optics, 45 empty bands, spin-polarised): 81 s on 16 vCPUs (AMD EPYC).", "Together these used 85 vCPU-minutes."]}}